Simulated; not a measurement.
{"formula": "YP5O14", "space_group": "C2/c", "property": "point defect", "of": {"defect": "N on O's site", "site": ["O", "8f", 0.2441, 0.2375, 0.636]}, "method": {"name": "r²SCAN supercell at one k-point, searched from several starting structures in PBEsol, relaxed in VASP, given its energies by single points in our DFT code, corrected for its size, and set against HSE06's band edges", "program": "VASP 6.6.1 for the supercells' structures, with our DFT code for their energies, our DFT code for the band edges and the permittivity, and pydefect 0.10.1 for the correction", "known_error": "Twenty-four acceptors' levels were 0.26 eV from measured ones on average, and mostly too deep; formation energies were 0.5 eV off for Schottky and Frenkel pairs, nearly all in halides, and a like calculation of neutral oxygen vacancies was 0.8 eV off. All those tests but the oxygen vacancies' had VASP's energies for the supercells, and not our DFT code's. The cells weren't relaxed again in our DFT code, which would usually change the energies only slightly. A capture's relaxation and emission peak are more sensitive to that."}, "notes": ["Charges from +1 to −1 were calculated, in a supercell of 80 atoms whose images lie 9.1 Å apart. There, at one mean-value k-point, away from Γ, VASP relaxed eleven defect structures with PBEsol, and then, with r²SCAN, the best at each charge that the defect held. A relaxation stops, often at its first step in the second functional, once it is predicted to gain under 4 meV more in the first or 8 meV in the second, and that gain is counted. One that runs out of steps may have up to 50 meV left. The size correction (after Kumagai and Oba) uses a static permittivity of 5.6 to 6.1 by axis. Of three sites it is on the one that is lowest at a charge of −1, by 1.94 and 2.11 eV in PBEsol. Its other charges were started only there, and on another site its levels may differ. Of the 14 sites that O has, only three were calculated.", "The remaining notes are on the crystal's structure and ground state.", "The gap in r²SCAN is typically 20 to 30% too narrow, by our tests."], "caution": "Some of these results are doubtful; see the notes after them.", "values": {"host_band_gap_eV": 7.5, "stable_charges": [0, -1], "further_charges_may_be_stable": true, "transition_levels": [{"charges": "0/-1", "above_valence_band_eV": 2.19, "below_conduction_band_eV": 5.31}], "formation_energy_with_fermi_level_at_valence_band_top_eV": {"0": 2.49, "-1": 4.68}, "formation_energy_with_fermi_level_in_mid_gap_eV": 0.93, "growth_for_these_energies": {"favours_the_defect": "most", "chemical_potentials_from_elements_at_0_K_eV": {"N": -1.03, "O": -3.05}, "in_equilibrium_with": ["N₂ gas at 1000 K and 1 bar", "elemental P", "solid YP₃O₉ from the Materials Project"]}, "unpaired_electrons": {"0": 1, "-1": 0}, "capture_of_a_carrier": {"charge_before": 0, "captures": "electron", "zero_phonon_line_eV": 5.31, "relaxation_energy_eV": null, "mean_phonon_energy_meV": null, "huang_rhys_factor": null, "classical_barrier_to_nonradiative_capture_eV": null, "emission_peak_if_radiative_eV": null, "emission_width_at_300_K_eV": null}}, "structure": {"cell": {"a": 12.919, "b": 12.791, "c": 12.467, "beta": 91.43}, "sites": [["Y", "4e", 0, 0.0201, 0.25], ["Y", "4e", 0, 0.4684, 0.25], ["P", "8f", 0.0239, 0.3486, 0.5336], ["P", "8f", 0.146, 0.034, 0.9996], ["P", "8f", 0.1488, 0.1683, 0.6029], ["P", "8f", 0.1779, 0.2483, 0.2605], ["P", "8f", 0.1823, 0.3632, 0.8906], ["O", "8f", 0.0239, 0.3983, 0.4273], ["O", "8f", 0.0602, 0.4028, 0.6327], ["O", "8f", 0.0769, 0.0655, 0.087], ["O", "8f", 0.0855, 0.2393, 0.5223], ["O", "8f", 0.0899, 0.1287, 0.693], ["O", "8f", 0.0918, 0.3019, 0.9437], ["O", "8f", 0.113, 0.038, 0.8863], ["O", "8f", 0.1161, 0.1549, 0.2844], ["O", "8f", 0.1291, 0.3491, 0.2322], ["O", "8f", 0.1527, 0.4516, 0.8219], ["O", "8f", 0.1935, 0.0822, 0.5273], ["O", "8f", 0.2419, 0.2731, 0.8348], ["O", "8f", 0.2441, 0.2375, 0.636], ["O", "8f", 0.2496, 0.3966, 0.9916]], "relaxed_in": "r²SCAN", "starting_structure": "a calculated one from the Materials Project"}, "ground_state": {"method": "r²SCAN", "program": "our DFT code", "energy_above_hull_meV_per_atom": 0, "magnetic_order": "none"}, "notes_on_the_results": {"notes": ["Aligned by the mean electrostatic potential, HSE06's valence-band top lies 0.85 eV below r²SCAN's, and its conduction-band bottom 0.41 eV above r²SCAN's, whose gap is 6.24 eV with the supercell's settings. Unless it is said below, a deep level stays put while those edges move, so its depth changes by that edge's shift.", "The formation energies and levels are from single points in our DFT code with r²SCAN, at the same k-point, on the structures that VASP relaxed: the perfect cell's and the defect's at charges of +1, 0 and −1. The elements' energies are our DFT code's too, as the chemical potentials are. The structures, the spins, the orbitals that decide which states count and the relaxation that follows a capture are VASP's. So are r²SCAN's own gap and band edges above, and the energy by which the perfect crystal traps a carrier, which therefore compares only roughly with the energies here.", "It isn't clear whether one of its orbitals shifts with a band edge from r²SCAN to HSE06, which leaves its donor level (between 7.14 and 7.50 eV below the conduction-band bottom) unsettled.", "At a charge of −1, it has 2 P at 1.54 to 1.58 Å, where O had 2 P at 1.56 to 1.63 Å. At a charge of 0, with one unpaired electron and 76% of the atoms' spin on one N and one O, it has 2 P at 1.61 Å, where O had 2 P at 1.56 to 1.63 Å.", "At a charge of 0 the defect can capture an electron from the conduction-band bottom, which frees 5.31 eV. The energy that the atoms then give to phonons is too sensitive to the small forces that were left on the initial structure, so it isn't given, and nor is what follows from it. Any error in HSE06's gap passes into these energies. The electron is taken from its band's edge, though by this method it first traps itself in this crystal, by 1.97 eV, which would lower the zero-phonon line by as much.", "These numbers aren't settled, and are only for information. With the Fermi level at the valence-band top, the formation energy came out at 3.83 eV at a charge of +1.", "N₂ and O₂ are taken as no richer than at 1000 K and 1 bar, and all else is at 0 K. With the Fermi level less than 2.82 eV below the conduction-band bottom its energy is below zero, so it would form until it had pushed the Fermi level back.", "Only the nearest neighbours are listed, so longer bonds may be left out. HSE06 often makes so wide a gap too narrow, by a few tenths of an eV or, in the widest, by over 2 eV, so levels may lie further from one edge or both than is given, and one just inside the true gap may be missed. The edges' error also passes into the formation energies of charged states, and of those with a shallow or localised carrier."]}, "run_times": {"this_property": ["Our DFT code, r²SCAN single point (80 atoms, 12 k-points): 15 s on 16 vCPUs (AMD EPYC).", "Our DFT code, HSE06 single point with band energies (80 atoms, 9 k-points, bands at 1 k-point): 5.8 min on 32 vCPUs (AMD EPYC).", "Our DFT code, r²SCAN single point with band energies (80 atoms, 30 k-points, bands at 4 k-points): 22 s on 16 vCPUs (AMD EPYC).", "Our DFT code, r²SCAN DFPT Γ-point phonons, permittivity and Born charges with their ground state (80 atoms, 12 k-points, further k-points of its own for the field's response): 7.9 min on 16 vCPUs (AMD EPYC).", "pydefect, finite-size charge corrections, 12 runs: 2 to 3 s each on 4 vCPUs, summing to 26 s.", "Our DFT code, r²SCAN single point, 4 runs (80 atoms, 1 k-point): from 11 s to 44 s (spin-polarised) on 4 vCPUs (Intel Xeon), summing to 1.8 min.", "Its runs, timed or not, include those on the perfect crystal, and any on an element, but not those behind its hull of competing phases."]}}